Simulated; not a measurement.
{"formula": "SnO(SO4)", "space_group": "C2/c", "property": "refractive index and optical absorption", "method": {"name": "r²SCAN by independent particles, moved to HSE06's gap, without excitons, local fields, phonons or spin–orbit coupling", "program": "dft", "known_error": "In our tests on 54 crystals with direct gaps over 1.2 eV, it missed the refractive index measured below the gap by 3% on average, while Abbe numbers were about a quarter too high, and absorption near the edge was often only half the measured."}, "notes": ["The remaining notes are on the crystal's structure and ground state.", "The gap in r²SCAN is typically 20 to 30% too narrow, by our tests."], "structure": {"cell": {"a": 6.978, "b": 8.288, "c": 7.085, "beta": 115.76}, "sites": [["Sn", "4a", 0, 0, 0], ["S", "4e", 0, 0.3361, 0.25], ["O", "4e", 0, 0.9103, 0.25], ["O", "8f", 0.0891, 0.2345, 0.1355], ["O", "8f", 0.1696, 0.4394, 0.4004]], "relaxed_in": "r²SCAN", "starting_structure": "a calculated one from the Alexandria database"}, "values": {"refractive_index_at_long_wavelengths": 1.69, "electronic_permittivity": 2.86, "refractive_index_at_589_nm": 1.71, "refractive_index_at_589_nm_by_polarisation": {"nearly perpendicular to the bc plane": 1.68, "along b": 1.71, "at 4° from c": 1.74}, "birefringence_at_long_wavelengths": 0.059, "birefringence_at_589_nm": 0.062, "abbe_number": 54, "onset_of_direct_absorption_at_1_per_μm_eV": 5.4, "onset_above_band_gap_eV": 0.46, "onset_of_direct_absorption_at_10_per_μm_eV": 6.31, "direct_absorption_at_589_nm_per_μm": 0, "efficiency_of_an_ideal_solar_cell_0.5_μm_thick_by_direct_absorption_percent": 0.0}, "ground_state": {"method": "r²SCAN", "program": "dft", "energy_above_hull_meV_per_atom": 24, "magnetic_order": "none"}, "notes_on_the_results": {"notes": ["Every transition is moved up by 1.21 eV, which makes the least direct gap 4.97 eV, as in HSE06. The band gap in HSE06 is 4.94 eV, and without phonons nothing is absorbed between the two.", "The transition across r²SCAN's least direct gap, at Γ, is forbidden or nearly so: its Kane energy 2|p|²/m is under 0.01 eV. The first transition at that point whose mean Kane energy is 1 eV or more lies 0.41 eV higher.", "Direct absorption that is under 1 per μm, but can still matter in a thick piece, begins at the least direct gap of 4.97 eV.", "Some polarisation reaches 1 per μm at 5.37 eV, and at 5.86 eV all of them do, a spread of 0.49 eV. The first polarisation lies at 38° from a and the last at 9° from c, 87° apart.", "The onsets share the error of HSE06's gap. In our tests on crystals other than halides to which it gave 4 to 6 eV, HSE06 missed 14 measured band gaps by 0.4 eV on average, nearly always too narrow, and 28 edges of absorption by as much, either way."]}, "run_times": {"this_property": ["HSE06 single point with band energies (14 atoms, 30 k-points, bands at 4 k-points): 10 s on 16 vCPUs (AMD EPYC).", "r²SCAN single point with independent-particle optics (14 atoms, 100 k-points, 91 bands, k·p interpolation between the k-points): 42 s on 4 vCPUs (AMD EPYC).", "r²SCAN single point with independent-particle optics (14 atoms, 100 k-points, 1 k-point for the optics, 25 empty bands): 16 s on 4 vCPUs (AMD EPYC).", "Together these used 6.5 vCPU-minutes."]}}